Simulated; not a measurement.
{"step": "SiH3CH3* → SiH2CH3* + H*", "face": "NiSi(010)", "about": "Part of a network of reactions for the thermal atomic layer deposition of NiSi on itself. The slab was cut from the crystal at rev-vdW-DF2's lattice (a = 5.156, b = 3.364, c = 5.600 Å), and is 6.7 Å thick, with its lowest 40% of atoms held and Ni and Si outermost. In rev-vdW-DF2 its surface energy is 16% above that of the lowest face that was tried, (111), at chemical potentials midway between those of the film's equilibria with its two neighbouring solids. In rev-vdW-DF2's tests of this slab with Cl, CO and an adatom, a finer k-mesh than the energies' moved an energy of adsorption by up to 0.01 eV (0.9%), a wider cell (where the site was the same) by 0.05 eV (3.9%), and more held layers by 0.03 eV (2.3%), where the percentages are of those energies' mean size. Large adsorbates in the wide cell also shift the top atoms sideways, by up to 0.5 Å, which those tests don't cover. ", "method": "Plane-wave PAW DFT in our DFT code. rev-vdW-DF2 made the structures and vibrations, from starts that learned potentials proposed, and r²SCAN+rVV10, optB88-vdW and RPBE are single points on those structures. optB88-vdW is close kin to rev-vdW-DF2, so their agreement shows little, and RPBE has no dispersion, so it binds large fragments too weakly. A star marks what is adsorbed. Each fragment is alone in its cell on a clean face, where a film that grows is crowded and rough. Energies are electronic, with no zero-point energy unless they say so. The slab is Ni40Si40, with its lowest 32 atoms held, in a cell of 1.16 nm² by 25 Å, with a dipole correction. Its k-mesh is 2×2 shifted for structures and 3×3 shifted for energies, which are extrapolated from a Gaussian smearing of 0.2 eV. Each energy had a search for lower electronic states. rev-vdW-DF2's also tested for a magnet, and the other methods have spin only where it found one. Wavenumbers are with the slab held still, so by the reduced mass the stretch of a bond to one of its atoms is too low, by up to about half where that atom is much the lighter. Reactants and products are each at their lowest found, and apart, from runs that aren't among those timed here. For a metal complex that any cycle doses, a whole silane, H2, O2, O3 and N2O, that is only among the forms in which it lands from the gas. Free molecules and solids were relaxed in rev-vdW-DF2 too, in cells and meshes of their own, and each method has one cutoff for them and the slab. Atoms count as bonded within 1.22 times the sum of their covalent radii plus 0.1 Å, and hollows of different stacking aren't told apart.", "search": "The learned potential PET-MAD began 18 scans and 40 guesses with the bonds half made, and refined the lowest, which it also tried at 24 other places. Another learned potential climbed from 32 copies of the lowest tops. DFT tried 2 of the lowest paths, and a lower one may exist. Moves between sites and conformers are taken to be faster than the step. One calculator jumped between all these structures, which is the likely cause of any warning on its trajectory's energy.", "known_errors": ["Against 15 barriers of small molecules on Ru, Rh, Ir and NiAl, derived from measurements (three are those of functionals that match molecular beams, one of them RPBE), the mean absolute error was 0.41 eV (46% of the mean size) in rev-vdW-DF2, 0.50 (55%) in r²SCAN+rVV10, 0.35 (39%) in optB88-vdW and 0.16 (18%) in RPBE. On average rev-vdW-DF2 put the 7 from the gas 0.56 eV (77%) too low, the 5 splittings on the surface 0.29 eV (31%) too low and the 3 recombinations 0.28 eV (22%) too high. In rev-vdW-DF2, 29 differences between them of over 0.2 eV (0.87 on average) were 58% off, and 86% had the right sign. So rev-vdW-DF2 missed our pass mark (0.2 eV and 25%, with differences under 50% off and 85% right in sign). RPBE met it. Trends between faces are barely tested. No measured case had a halogen, a precursor or a large ligand, or was on Mo or a silicide.", "A random 162 steps were searched again on PET-MAD alone, about three times as hard and from another seed. In rev-vdW-DF2 its top was over 0.1 eV lower (about 14% of a typical barrier) in 24, and that much higher in 11. Only 10 of the lower ones were converged saddles that lead to the products, and those were at most 0.5 eV lower.", "As a test of the program alone, VASP made r²SCAN+rVV10 single points on the same structures for 1099 steps of smaller fragments without spin. Its barriers differed from our DFT code's by a mean 0.004 eV (0.6% of their mean size), and by at most 0.03."], "outcome": "The top is a saddle that was converged on DFT's forces, with a negative curvature along its mode. DFT relaxations from its two sides gave the structures before and after it. Those could stop at 0.05 eV/Å, so either may be a shelf and no true minimum.", "top_above_the_reactants_eV": {"rev-vdW-DF2": 0.13, "r²SCAN+rVV10": 0.18, "optB88-vdW": 0.14, "RPBE": 0.14, "range": "0.05 eV, 34% of their mean size (0.05 eV without RPBE)"}, "top_above_the_free_molecule_eV": {"rev-vdW-DF2": -0.76, "r²SCAN+rVV10": -0.89, "optB88-vdW": -0.65, "RPBE": -0.04, "range": "0.85 eV, 145% of their mean size (0.24 eV without RPBE)", "signs": "agree"}, "rates": {"about": "By transition-state theory, at kT/h over the highest in free energy of the top and the two sides, with no tunnelling, diffusion or count of equivalent paths. Where two fragments meet, a constant is per site, and is to be multiplied by both coverages. The adsorbate's atoms vibrate harmonically on a rigid slab, with imaginary modes and those under 50 cm⁻¹ raised to that, which understates the entropy of what is loosely bound.", "°C": [200, 300, 400], "forward": {"rev-vdW-DF2_zero_point_change_to_the_top_eV": -0.06, "rev-vdW-DF2_prefactor_over_the_top_at_300_°C_per_s": "9.7e+12", "log10_rate_constant_per_s": {"rev-vdW-DF2": [12.1, 12.3, 12.5], "r²SCAN+rVV10": [11.6, 11.9, 12.1], "optB88-vdW": [12.1, 12.3, 12.4], "RPBE": [12.0, 12.2, 12.4], "range": [0.5, 0.4, 0.4], "range_without_RPBE": [0.5, 0.4, 0.4]}}, "from_the_gas": {"about": "Of an ideal gas that is trapped at every collision, and then either leaves or takes this step, on 15 sites a nm².", "collisions_per_site_and_s_at_10_Pa": [12000.0, 11000.0, 10000.0], "log10_chance_per_collision": {"rev-vdW-DF2": [0.0, 0.0, 0.0], "r²SCAN+rVV10": [0.0, 0.0, 0.0], "optB88-vdW": [0.0, 0.0, 0.0], "RPBE": [-3.0, -3.0, -3.0], "range": [3.0, 3.0, 3.0], "range_without_RPBE": [0.0, 0.0, 0.0]}}}, "in_rev-vdW-DF2": {"apart": {"SiH3CH3*": "Si to 2 Ni; H to 1 Ni (×2)", "SiH2CH3*": "Si to 1 Ni and 2 Si; H to 1 Si; H to 2 Ni", "H*": "H to 1 Si"}, "along_the_path": {"before": {"eV_against_the_top_on_the_structures_mesh": -0.12, "parting_Si5–H6_Å": 1.7, "bonded": "Si to 2 Ni; H to 1 Ni (×2)"}, "top": {"eV_against_the_top_on_the_structures_mesh": 0.0, "parting_Si5–H6_Å": 2.21, "bonded": "Si to 2 Ni; H to 1 Ni (×2)"}, "after": {"eV_against_the_top_on_the_structures_mesh": -0.12, "parting_Si5–H6_Å": 2.79, "bonded": "Si to 2 Ni; H to 2 Ni; H to 1 Ni"}}, "at_the_top": {"bonds_to_the_slab_Å": {"Si5–Ni(s)": [2.26, 2.42], "H6–Ni(s)": [1.54], "H7–Ni(s)": [1.65]}, "own_bonds_Å": {"C1–H2": 1.1, "C1–H3": 1.1, "C1–H4": 1.1, "C1–Si5": 1.88, "Si5–H7": 1.64, "Si5–H8": 1.5}, "bader_charge_e": 0.03, "bader_charges_e": {"C1": -0.71, "H2": 0.02, "H3": 0.02, "H4": 0.02, "Si5": 2.08, "H6": -0.2, "H7": -0.55, "H8": -0.65}, "work_function_eV": {"clean": 5.01, "with_it": 4.65}, "d_band_centre_of_the_bonded_atoms_when_clean_eV": -1.77, "largest_move_of_a_slab_atom_Å": 0.26, "wavenumbers_cm-1": "435i 61 97 135 175 190 285 432 471 644 685 723 768 864 1233 1312 1398 1404 1436 1684 2090 2941 3020 3023", "structure_Å": "C1 0.00 0.00 3.44; H2 0.26 1.00 3.83; H3 -0.42 -0.60 4.26; H4 0.92 -0.49 3.09; Si5 -1.25 0.16 2.05; H6 -0.51 2.10 1.30; H7 -1.68 -1.40 1.77; H8 -2.54 0.68 2.62; Ni(s) -1.29 -1.35 0.16; Ni(s) -0.73 1.17 0.10"}}, "doubts": ["Some of these results are doubtful; see the notes after them."], "notes_on_the_results": {"doubts": ["SiH2CH3* is 0.17 eV higher in rev-vdW-DF2 in the lowest pose found with no bond past the usual limit."]}, "run_times": ["a search for a fragment's poses with the learned potential PET-MAD (88 atoms): 461 s on 16 vCPUs (AMD EPYC).", "a search for a step's saddles with the learned potential PET-MAD (88 atoms): 1,201 s on 16 vCPUs (AMD EPYC).", "rev-vdW-DF2 search for a saddle and its ends in our DFT code, with the learned potential PET-MAD choosing the steps (88 atoms): 629 s on 16 vCPUs (AMD EPYC).", "rev-vdW-DF2 relaxation of a slab in our DFT code (80 atoms): 40 s on 16 vCPUs (Intel Xeon).", "rev-vdW-DF2 single point on a slab in our DFT code, with a search for lower electronic states, 3 runs (80 to 88 atoms): 38 to 545 s each on 16 vCPUs (AMD EPYC, Intel Xeon).", "r²SCAN+rVV10 single point on a slab in our DFT code, with a search for lower electronic states, 2 runs (80 to 88 atoms): 310 to 477 s each on 16 vCPUs (Intel Xeon).", "optB88-vdW single point on a slab in our DFT code, with a search for lower electronic states, 2 runs (80 to 88 atoms): 35 to 58 s each on 16 vCPUs (AMD EPYC).", "RPBE single point on a slab in our DFT code, with a search for lower electronic states, 2 runs (80 to 88 atoms): 28 to 64 s each on 16 vCPUs (AMD EPYC).", "searches for saddles and their ends with a learned potential, and not DFT (88 atoms): 23 s on one shared H100.", "rev-vdW-DF2 force constants of an adsorbate by finite differences in our DFT code, 2 runs (88 atoms): 602 to 847 s each on 16 vCPUs (AMD EPYC, Intel Xeon)."]}